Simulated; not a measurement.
{"formula": "BeI2", "space_group": "I4_1/acd", "property": "relaxed structure and ground state", "method": {"name": "optB88-vdW", "program": "VASP 6.6.1", "in_general": "The crystal is relaxed with density functional theory in VASP, a plane-wave PAW code, using optB88-vdW, a nonlocal van der Waals functional, with spin. DFT starts from a learned potential's guess (PET-MAD or PET-OMat) where that lies near the starting structure, and from the starting structure too where the guess goes far. A few collinear magnetic orders are tried wherever a moment survives, and the relaxation keeps the starting symmetry unless such an order lowers it. All this is at 0 K, for perfectly ordered crystals, without zero-point energy, spin–orbit coupling or a Hubbard U. VASP gives the energies, forces and stresses, and our own optimiser moves the atoms and the cell, with the stress corrected for the finite cutoff.", "caveats": ["Spin–orbit coupling, which is left out, may narrow this gap. In our tests on 207 iodides, pooled over methods from PBE and r²SCAN to hybrids and G₀W₀, it took 0.2 eV off the gap in the median, and up to 0.5."]}, "structure": {"origin_choice": 2, "cell": {"a": 12.211, "c": 21.378}, "sites": [["Be", "32g", 0.0966, 0.126, 0.3116], ["I", "16d", 0, 0.25, 0.0079], ["I", "16e", 0.2085, 0, 0.25], ["I", "32g", 0.0258, 0.0189, 0.8758]], "relaxed_in": "optB88-vdW", "starting_structure": "a measured one from the Crystallography Open Database", "before_relaxation": {"space_group": "I4_1/acd", "origin_choice": 2, "cell": {"a": 12.19, "c": 21.325}, "sites": [["Be", "32g", 0.094, 0.127, 0.3118], ["I", "16d", 0, 0.25, 0.0073], ["I", "16e", 0.2057, 0, 0.25], ["I", "32g", 0.0277, 0.0202, 0.8757]]}}, "values": {"volume_Å3_per_atom": 33.21, "density_g_per_cm3": 4.38, "formation_energy_eV_per_atom": -0.6, "band_gap_eV": 3.97, "least_direct_gap_eV": 3.97, "magnetic_order": "none"}, "measured": ["Measured at an unlisted temperature: a = 12.190 Å and c = 21.325 Å (Zhurnal Neorganicheskoi Khimii 45, 1619, 2000; COD 1526855). The relaxed volume is 0.6% larger. In the measured cell, the relaxed fractional coordinates put every atom within 0.04 Å of its measured place."], "notes_on_the_results": {"notes": ["Relaxed BeI₂: space group I4_1/acd, 48 atoms in the primitive cell, 33.21 Å³ per atom, 4.38 g/cm³", "Neighbours: Be has 4 I (1 at 2.41, 2 at 2.43 and 1 at 2.44 Å) [BeI₄ tetrahedron, angles 103 to 113°]. I1 has 2 Be at 2.43 Å (105° apart). I2 has 2 Be at 2.44 Å (112° apart). I3 has 2 Be at 2.41 and 2.43 Å (105° apart). The shortest Be–Be distance is 3.84 Å.", "Formation energy: −0.600 eV per atom, from hcp Be (space group P6_3/mmc) and solid I₂ (space group Cmce).", "Magnetism: no moments survive from a start with parallel spins.", "Band gap (optB88-vdW): 3.97 eV, direct, at Γ. Spin–orbit coupling, which is left out, may narrow this gap. In our tests on 207 iodides, pooled over methods from PBE and r²SCAN to hybrids and G₀W₀, it took 0.2 eV off the gap in the median, and up to 0.5."]}, "run_times": {"this_calculation": ["The learned potential PET-MAD, first guess at the structure, which DFT may not use (48 atoms): 15 s on 4 vCPUs (AMD EPYC).", "VASP, optB88-vdW single point, 2 runs (48 atoms): 4.2 min (4 k-points, spin-polarised, light settings) and 4.7 min (16 k-points) on 32 vCPUs (AMD EPYC).", "The learned potential PET-OMat, finite-difference Hessian to precondition DFT's relaxation (48 atoms): 12 s on 4 vCPUs (AMD EPYC).", "VASP, optB88-vdW relaxation (48 atoms, 4 k-points, 5 steps): 16 min on 32 vCPUs (AMD EPYC).", "VASP, optB88-vdW single point with band energies (48 atoms, 2×2×2 k-mesh, bands at 23 k-points): 16 min on 32 vCPUs (Intel Xeon).", "Together these used 22 vCPU-hours."]}}